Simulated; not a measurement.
{"formula": "(NH4)2Mn(SO4)F3", "space_group": "P2_1/c", "property": "band gap", "method": {"name": "HSE06, without phonons or spin–orbit coupling", "program": "dft", "known_error": "In our tests on 44 magnetic insulators of 3d metals, HSE06 missed the measured gap, mostly an edge of absorption, by 0.7 eV on average, and was usually too wide."}, "notes": ["Excitations within a partly filled d shell can absorb light far below this gap.", "Coordinates of k are in the reciprocal axes of the conventional cell.", "The remaining notes are on the crystal's structure and ground state.", "r²SCAN+U+rVV10 can choose the wrong magnetic order, or give one to a crystal that really has none."], "values": {"band_gap_eV": 3.85, "gap_type": "indirect", "valence_top_at": "zone-boundary point k = (0.5, 0, 0)", "conduction_bottom_at": "Γ", "least_direct_gap_eV": 3.9, "least_direct_gap_at": "zone-boundary point k = (0.5, 0.5, 0)", "sizes_of_the_largest_moments_within_atomic_spheres_μB": {"Mn": 3.24}}, "structure": {"cell": {"a": 7.345, "b": 11.012, "c": 8.724, "beta": 91.79}, "sites": [["N", "4e", 0.1821, 0.1849, 0.329], ["N", "4e", 0.3103, 0.6837, 0.8262], ["H", "4e", 0.052, 0.1541, 0.3479], ["H", "4e", 0.1773, 0.2229, 0.8126], ["H", "4e", 0.236, 0.6614, 0.9201], ["H", "4e", 0.2292, 0.1416, 0.2344], ["H", "4e", 0.2552, 0.6455, 0.7288], ["H", "4e", 0.2623, 0.165, 0.4242], ["H", "4e", 0.3176, 0.7763, 0.816], ["H", "4e", 0.4408, 0.6504, 0.843], ["Mn", "2a", 0, 0, 0], ["Mn", "2b", 0.5, 0, 0], ["S", "4e", 0.2503, 0.4996, 0.1954], ["O", "4e", 0.1107, 0.0606, 0.7901], ["O", "4e", 0.1659, 0.5957, 0.1017], ["O", "4e", 0.3408, 0.0922, 0.6037], ["O", "4e", 0.3893, 0.5601, 0.3018], ["F", "4e", 0.0334, 0.6576, 0.4516], ["F", "4e", 0.2425, 0.0039, 0.1021], ["F", "4e", 0.4728, 0.1569, 0.9429]], "relaxed_in": "r²SCAN+U+rVV10 (U = 1.7 eV on Mn)", "starting_structure": "a measured one from the Crystallography Open Database"}, "ground_state": {"method": "r²SCAN+U+rVV10", "program": "dft", "energy_above_hull_meV_per_atom": 1, "band_gap_eV": 2.22, "magnetic_order": "antiferromagnetic"}, "run_times": {"this_property": ["HSE06 single point with band energies (76 atoms, 12 k-points, bands at 6 k-points, spin-polarised): 85 s on 32 vCPUs (AMD EPYC)."]}}